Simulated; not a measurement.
{"formula": "C16H8F4N2S2", "space_group": "P2_1/c", "property": "band gap", "method": {"name": "HSE06, without phonons or spin–orbit coupling, but for the values that name the coupling", "program": "dft", "known_error": ""}, "notes": ["HSE06's band edges were sought on its k-mesh, at points where the ground state's bands lie at or near their edges, and where its own levels pointed to a narrower gap. So a place that symmetry doesn't fix is usually taken from those bands, and is only rough.", "Coordinates of k are in the reciprocal axes of the conventional cell."], "values": {"band_gap_eV": 3.81, "gap_type": "indirect", "valence_top_at": "Γ", "conduction_bottom_at": "zone-boundary point k = (0.5, 0.5, 0)", "least_direct_gap_eV": 3.93, "least_direct_gap_at": "near k = (0.5, 0.41, 0)", "band_gap_with_spin_orbit_eV": 3.81}, "structure": {"cell": {"a": 5.6, "b": 7.469, "c": 16.938, "beta": 92.32}, "sites": [["C", "4e", 0.0177, 0.0283, 0.3448], ["C", "4e", 0.0308, 0.0474, 0.7287], ["C", "4e", 0.1619, 0.6306, 0.1224], ["C", "4e", 0.2504, 0.0145, 0.7674], ["C", "4e", 0.3259, 0.6333, 0.5126], ["C", "4e", 0.3352, 0.0234, 0.057], ["C", "4e", 0.4118, 0.5953, 0.2305], ["C", "4e", 0.495, 0.6538, 0.4552], ["H", "4e", 0.1026, 0.6293, 0.7442], ["H", "4e", 0.1883, 0.01, 0.3761], ["H", "4e", 0.2959, 0.0734, 0.8245], ["H", "4e", 0.4173, 0.1289, 0.2407], ["N", "4e", 0.3707, 0.6665, 0.1586], ["S", "4e", 0.1014, 0.7069, 0.0242], ["F", "4e", 0.1747, 0.0522, 0.1117], ["F", "4e", 0.5, 0.6978, 0.9114]], "relaxed_in": "r²SCAN+rVV10", "starting_structure": "a measured one from the Crystallography Open Database"}, "ground_state": {"method": "r²SCAN+rVV10", "program": "dft", "energy_above_hull_meV_per_atom": 362, "band_gap_eV": 3.07, "magnetic_order": "none"}, "notes_on_the_results": {"notes": ["Spin–orbit coupling doesn't change the gap in r²SCAN on this structure, and so is taken not to change HSE06's.", "The remaining notes are on the crystal's structure and ground state.", "Its volume ends 7% smaller than in the measured structure from which it began. The calculation leaves out thermal and zero-point expansion."]}, "run_times": {"this_property": ["HSE06 single point with band energies (64 atoms, 8 k-points, bands at 5 k-points): 43 s on 32 vCPUs (Intel Xeon).", "r²SCAN single point, 2 runs (64 atoms): 9 s (12 k-points) and 23 s (70 k-points) on 16 vCPUs (Intel Xeon).", "r²SCAN single point with band energies, 3 runs (64 atoms, 12 k-points): from 23 s (bands at 42 k-points) to 41 s (bands at 57 k-points) on 16 vCPUs (Intel Xeon), summing to 88 s.", "r²SCAN+SOC single point with band energies (64 atoms, 12 k-points, with a search for the band edges over many further k-points): 32 s on 16 vCPUs (Intel Xeon).", "Together these used 63 vCPU-minutes.", "Of these, the runs added for a study of the band edges with spin–orbit coupling (methods run: r²SCAN, r²SCAN+SOC) used 41 vCPU-minutes.", "A calculation may also rest on runs that weren't added for it."]}}